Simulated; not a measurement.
{"formula": "Co2Ni2Ir5", "space_group": "C2/m", "property": "Mössbauer parameters", "of": {"nucleus": "193Ir"}, "method": {"name": "r²SCAN", "program": "dft", "known_error": "These runs use the DFT code's usual PAW data, as the ground state did."}, "notes": ["The hyperfine field rests on the calculated magnetic order, leaves out its orbital and dipolar parts, which can be as large, and isn't given as a value. It has hardly been tested at this nucleus, and may be several times off.", "Spin–orbit coupling is left out, which can move the gradients at and beside Ir. In our tests it moved some heavy elements' by next to nothing, and Bi's in Bi₂Se₃ by over half.", "The gradients are those of the magnetic state, whose order, uneven filling of the orbitals or slight distortion can give a site a gradient or an asymmetry that the structure's symmetry forbids.", "Where the asymmetry is near 1, the signs and Vzz's axis say little.", "The remaining notes are on the crystal's structure and ground state.", "r²SCAN puts the magnetic metals Cr, Fe and Co too low in energy beside many of their compounds, so one that has been made can seem unstable, most of all where that element is among its competing phases.", "r²SCAN can give a metal moments that are too large, or that the real one lacks, and can choose the wrong order."], "structure": {"cell": {"a": 11.089, "b": 3.767, "c": 5.87, "beta": 108.59}, "sites": [["Co", "4i", 0.1051, 0, 0.6574], ["Ni", "4i", 0.4472, 0, 0.6658], ["Ir", "2a", 0, 0, 0], ["Ir", "4i", 0.2246, 0, 0.3386], ["Ir", "4i", 0.3344, 0, 0.0067]], "relaxed_in": "r²SCAN", "starting_structure": "a calculated one from the Alexandria database"}, "values": {"sites": {"Ir1": {"isomer_shift_mm_per_s": 0.58, "quadrupole_splitting_mm_per_s": -0.92, "Vzz_1e21_V_per_m2": -5.77, "asymmetry": 0.47, "Vzz_axis": "at 54° to its shortest bond (to Co)", "contact_hyperfine_field_T": null}, "Ir2": {"isomer_shift_mm_per_s": 0.59, "quadrupole_splitting_mm_per_s": -1.29, "Vzz_1e21_V_per_m2": -7.49, "asymmetry": 0.86, "Vzz_axis": "at 39° to its shortest bond (to Ni)", "contact_hyperfine_field_T": null}, "Ir3": {"isomer_shift_mm_per_s": 0.57, "quadrupole_splitting_mm_per_s": 0.96, "Vzz_1e21_V_per_m2": 5.82, "asymmetry": 0.67, "Vzz_axis": "along c", "contact_hyperfine_field_T": null}}, "mean_isomer_shift_mm_per_s": 0.58}, "ground_state": {"method": "r²SCAN", "program": "dft", "energy_above_hull_meV_per_atom": 67, "magnetic_order": "ferromagnetic"}, "notes_on_the_results": {"notes": ["The parameters are for atoms at rest. Velocities are for the γ ray of 73 keV. The splitting has the sign of eQVzz, for the ground level's tabulated quadrupole moment Q of +751 mb (Stone, IAEA, INDC(NDS)-0833, 2021). A site's number counts its element's sites in the structure's order.", "At Ir1 the calculation gives a contact hyperfine field of −28.0 T, counted as positive along the crystal's net spin moment.", "At Ir2 the calculation gives a contact hyperfine field of −41.3 T, counted as positive along the crystal's net spin moment.", "At Ir3 the calculation gives a contact hyperfine field of −32.7 T, counted as positive along the crystal's net spin moment.", "By Löwdin's projections in the DFT code, Ir1's d orbitals hold 7.94 electrons, and dxy + dx²−y² − (dxz + dyz)/2 − dz² is +0.07, with z along the axis of Vzz; Ir2's d orbitals hold 7.93 electrons, and dxy + dx²−y² − (dxz + dyz)/2 − dz² is +0.04, with z along the axis of Vzz; Ir3's d orbitals hold 7.95 electrons, and dxy + dx²−y² − (dxz + dyz)/2 − dz² is +0.01, with z along the axis of Vzz. These counts move charge from anions to cations, so they compare only between sites with like neighbours, and to about 0.03 electron. A positive imbalance makes Vzz more positive, but uneven p orbitals, which aren't counted, often outweigh it.", "The isomer shift is against Ir metal, from the density at the nucleus by a straight line that is fitted to the measured shifts of 7 sites. So few sites make the known error itself unsure, and five of them are complex ions, which we calculated in salts of our own choice."]}, "run_times": {"this_property": ["r²SCAN single point with electric field gradients (9 atoms, 3,600 k-points, spin-polarised): 3.0 min on 16 vCPUs (Intel Xeon).", "r²SCAN single point with electric field gradients on a coarser k-mesh as a check (9 atoms, 1,620 k-points, spin-polarised): 83 s on 16 vCPUs (Intel Xeon).", "r²SCAN single point (9 atoms, 784 k-points, spin-polarised): 47 s on 16 vCPUs (AMD EPYC).", "Together these used 83 vCPU-minutes."]}}